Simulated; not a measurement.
{"formula": "C12H16N2NiO8", "space_group": "P-1", "property": "effective masses", "method": {"name": "r²SCAN+rVV10 without spin–orbit coupling or phonons, as the bare bands' conductivity masses, averaged over each edge's carriers at 300 K", "program": "The DFT code and BoltzTraP2 26.3.1"}, "notes": ["A carrier's mass is the harmonic mean over directions.", "The distance to the next band is the least at one k-point, among the states within 0.1 eV of the edge.", "A density-of-states mass is that of one band with both spins which would hold as many carriers.", "The moments are held in their order, which a real crystal may have lost at 300 K. Another order, even of nearly the same energy, can halve or double a heavy mass.", "Values are capped at 50 mₑ. A heavier mass is only rough, and the interpolation's noise can make it far too light.", "Coordinates of k are in the reciprocal axes of the conventional cell.", "The remaining notes are on the crystal's structure and ground state.", "Without a U, the gap in r²SCAN+rVV10 of a compound with moments on an open d shell can be several times too narrow.", "r²SCAN+rVV10 can choose the wrong magnetic order, or give one to a crystal that really has none."], "caution": "Some of these results are doubtful; see the notes after them.", "values": {"electron_mass_mₑ": 12, "electron_masses_by_direction_mₑ": {"at 17° from the normal to the ab plane": 6.7, "at 20° from a": 18, "at 13° from b": 28}, "electron_density_of_states_mass_mₑ": 11, "effective_density_of_conduction_states_at_300_K_per_cm3": 8.6e+20, "conduction_bottom_at": "zone-boundary point k = (0.5, 0, −0.5)", "distance_to_the_next_conduction_band_of_its_spin_eV": 0.0, "distance_to_the_conduction_bottom_of_the_other_spin_eV": 0.02, "hole_mass_mₑ": 10, "hole_masses_by_direction_mₑ": {"at 2° from a": 4.4, "at 11° from the normal to the ab plane": 17, "at 3° from the normal to the ac plane": "over 50"}, "hole_density_of_states_mass_mₑ": 6.8, "effective_density_of_valence_states_at_300_K_per_cm3": 4.5e+20, "valence_top_at": "zone-boundary point k = (0, 0, 0.5)", "distance_to_the_next_valence_band_of_its_spin_eV": 0.57, "distance_to_the_valence_top_of_the_other_spin_eV": 0.42}, "structure": {"cell": {"a": 6.178, "b": 6.685, "c": 9.242, "alpha": 96.62, "beta": 105.01, "gamma": 113.75}, "sites": [["N", "2i", 0.2344, 0.1418, 0.226], ["H", "2i", 0.0679, 0.9155, 0.7003], ["H", "2i", 0.0754, 0.6699, 0.8851], ["H", "2i", 0.1193, 0.3303, 0.8672], ["H", "2i", 0.1638, 0.6649, 0.552], ["H", "2i", 0.1855, 0.2002, 0.5805], ["H", "2i", 0.2763, 0.7824, 0.0518], ["H", "2i", 0.3453, 0.2727, 0.8835], ["H", "2i", 0.4417, 0.7848, 0.8269], ["Ni", "1a", 0, 0, 0], ["C", "2i", 0.1332, 0.1405, 0.3382], ["C", "2i", 0.2737, 0.2025, 0.4933], ["C", "2i", 0.3147, 0.6801, 0.2968], ["C", "2i", 0.3635, 0.7202, 0.5801], ["C", "2i", 0.4697, 0.7314, 0.464], ["C", "2i", 0.4831, 0.2153, 0.2668], ["O", "2i", 0.0789, 0.5871, 0.2616], ["O", "2i", 0.1877, 0.8172, 0.9587], ["O", "2i", 0.2249, 0.2762, 0.9333], ["O", "2i", 0.4331, 0.7401, 0.2048]], "relaxed_in": "r²SCAN+rVV10", "starting_structure": "a measured one from the Crystallography Open Database"}, "ground_state": {"method": "r²SCAN+rVV10", "program": "dft", "energy_above_hull_meV_per_atom": 135, "magnetic_order": "ferromagnetic", "kind_of_order_is_decided_in_this_method": false}, "notes_on_the_results": {"notes": ["Holes, whose edge lies at the zone-boundary point k = (0, 0, 0.5): 4.39 mₑ at 2° from a, 16.9 at 11° from the normal to the ab plane and 170 at 3° from the normal to the ac plane, with a harmonic mean of 10.2. Their density-of-states mass, that of one band with both spins which would hold as many carriers as all their valleys do, is 6.84 mₑ. At the edge's own wavevector, the next band of its spin lies 0.76 eV lower. Among the states within 0.1 eV of the edge, that vertical distance falls to about 0.57 eV. The other spin's edge lies about 0.42 eV lower.", "The remaining notes are on the crystal's structure and ground state.", "The magnetic order is undecided, since the lowest states are too close to rank with confidence.", "The gap depends on the order: in r²SCAN+rVV10 and on the same k-points, another state, with opposed spins and no net moment, has a gap that is 0.07 eV wider."], "on_the_method": {"known_error": "We have no test on magnets or on crystals of molecules or on bands as narrow as its electrons' and holes', whose masses depend strongly on the functional, and whose real carriers often hop as small polarons."}}, "run_times": {"this_property": ["r²SCAN+rVV10 single point with band energies, 6 runs (39 atoms, 144 k-points, spin-polarised): from 34 s (bands at 2 k-points) to 79 s (bands at 304 k-points) on 16 vCPUs (Intel Xeon), summing to 5.6 min.", "BoltzTraP2, band interpolation and Boltzmann transport (39 atoms, 7 bands, 415 irreducible k-points): 7 s on 4 vCPUs (AMD EPYC).", "Together these used 91 vCPU-minutes."]}}